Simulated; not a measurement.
{"formula": "Pt2NiSn", "space_group": "P4/mmm", "property": "magnetic ground state among collinear orders", "method": {"name": "r²SCAN", "program": "dft", "known_error": "On metals of V to Ni other than oxides and halides in our tests, it told rightly whether a magnet has a net moment or is an antiferromagnet in 82 of 96, made strong magnets' net moments 14% too large on average, and gave moments to 13 of 22 that have no magnetic order. Its competing phases and elements may have used one too. Put on one zero, their energies agreed within 0.13 meV per atom in nine of ten, but about one magnetic run in fifty ended in another state."}, "notes": ["The moments are spins alone, and a site's is that within a sphere whose radius is about 0.4 of its atom's shortest bond.", "The values with spin–orbit coupling rest on a further run, with no atom moved and the spins started along c. All the others leave it out.", "Plain r²SCAN's moments in the antiferromagnetic metals that we tested were about right where the measured ones are large, but 1 to 2 μB too high where those are about 2 μB or less. Plain r²SCAN also gives moments, small or large, to many metals that have no magnetic order."], "caution": "Some of these results are doubtful; see the notes after them.", "structure": {"cell": {"a": 3.947, "c": 3.898}, "sites": [["Pt", "2e", 0, 0.5, 0.5], ["Ni", "1a", 0, 0, 0], ["Sn", "1c", 0.5, 0.5, 0]], "relaxed_in": "r²SCAN", "starting_structure": "a calculated one from the Open Quantum Materials Database"}, "values": {"magnetic_order": "antiferromagnetic", "kind_of_order_is_decided_in_this_method": true, "net_moment_μB_per_formula_unit": 0.0, "site_moments_μB": {"Ni": [0.48, -0.48]}, "with_spin_orbit": {"sizes_of_spin_moments_μB": {"Ni": 0.48}}, "without_it_on_the_same_k_points": {"sizes_of_spin_moments_μB": {"Ni": 0.48}}, "list_of_orders": [{"order": "the ground state's order (spins opposed in all of the Ni–Ni pairs at 3.90 Å and all at 3.94 Å)", "energy_meV_per_magnetic_atom": -12.6}, {"order": "no moments", "energy_meV_per_magnetic_atom": 0}]}, "ground_state": {"method": "r²SCAN", "program": "dft", "energy_above_hull_meV_per_atom": 20}, "notes_on_the_results": {"notes": ["By their coarse meshes of k-points, the list's energies can be several meV off.", "Spins are opposed in all of the Ni–Ni pairs at 3.90 Å and in all at 3.95 Å. The spins form alternating (111) layers, 2.3 Å apart. Only some starts reach its moments, and DFT often gives such a metal moments that the real one lacks, so this one's may not be real.", "This is the lowest state found from nine collinear starts. The list's distances and energies, per Ni, are from rougher runs with fewer k-points, on the structure relaxed from parallel spins. With the two compared states relaxed and with the full k-points, this state lies 14.4 meV per Ni below the state without moments."]}}